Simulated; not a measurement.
{"material": "amorphous Al₀.₈Si₀.₂N₁.₀₇ on monolayer WSe₂", "family": "amorphous insulators on monolayer channels", "design": {"channel": "WSe2", "host": "Al", "guest": "Si", "share": 0.2, "nitrogen": 1}, "what": "one periodic stack of amorphous Al₀.₈Si₀.₂N₁.₀₇ and monolayer WSe₂, with two interfaces", "formula": "Al64W12H8N88Se24Si16", "method": "A stack is periodic, with one perfect trigonal prismatic sheet of 12 formula units between the two faces of a film of the insulator. The film was melted and quenched alone by the learned potential PET-MAD, with every mass set to 25 u, and four hydrogens on each face, which extra anions balance (two H₂O in an oxide). Restraints kept it within 21 Å, the anions apart, and each hydrogen on an anion near its face. That potential, with D3's dispersion, laid the sheet on the film and set the stack's height. Then r²SCAN+rVV10 relaxed its atoms for up to about eight steps at Γ, and r²SCAN at one other k-point lined up the sheet and the film's middle by the potentials at their atoms. The insulator's edges are medians over 6 cells of the glass alone, which PET-MAD quenched and r²SCAN relaxed. They are from PBE0 with 1/ε∞ of exact exchange, in one snapshot of PET-MAD's zero-point and 300 K vibrations. The sheet is cut from the 2H crystal, as r²SCAN+rVV10 relaxes that. Its edges are the free sheet's in HSE06, each moved as spin–orbit coupling moves r²SCAN's. The code is our DFT code, but for the crystal, the spin–orbit shifts and the glass's ε∞, which are VASP's.", "check_against_measurements": {"summary": "This method failed its check, against 20 barriers for holes by photoemission on MoS₂ and WS₂ of one or more layers. A change of insulator was 1.31 eV off (root mean square), where 0.5 was allowed and predicting no change gives 1.28. The values were 1.0 eV off, and the worst, one each of TiO₂ and ZnO, 2.5 eV. Three changes of channel on silica were 0.95 eV off, against 0.57. Six conduction edges by internal photoemission were from 0.4 eV too low to 1.4 eV too high. These figures are from before hydrogen was tethered to the anions in the melt. The channel's gap, which the barrier for electrons subtracts, is unchecked, as are the density, the permittivity and the bonds.", "properties": {}}, "caveats": ["The barriers rest on the dipoles of the film's faces, which the potential and the assumed amount of hydrogen set, and the standard errors leave that out. The potential feels no long-range field, and nothing keeps a film unpolarised. So a stack's barriers are for the film's middle, between faces whose own can differ by 2 eV. An insulator that is grown on a sheet may meet it quite differently, and its screening of the sheet's gap isn't included.", "A stack has a gap if r²SCAN gives it over 0.3 eV at its one k-point. The others are averaged in, and the mean is unsound if they are the majority.", "By our own rule, a cell is partly crystallised if its cations' strongest Bragg peak is over half a perfect crystal's. Glassy ones have 0.15 to 0.4 of it, and some lie between.", "The hybrid's gaps of these glasses can miss those of real films by about 2 eV either way. Silica's is 9.9 eV against a measured 8.9 (Afanas'ev and Stesmans, 2000).", "The quick quench leaves defects in some films, such as molecules of water, or silicon with under four anions."], "this_stack": {"electron_barrier_ev": 1.349, "hole_barrier_ev": 1.071, "r2scan_gap_at_one_k_point_ev": 1.476}, "mean_of_all_stacks": {"electron_barrier_ev": 1.267, "hole_barrier_ev": 1.153, "percent_with_a_gap": 100.0}, "partly_crystallised": false, "strongest_bragg_peak_of_the_cations": 0.195, "closest_pair_across_without_hydrogen": {"atoms": "Se–Al", "angstrom": 2.9}, "hydrogens_on_no_anion": 0, "oxygens_with_two_or_more_hydrogens": 0, "silicons_with_under_four_anions": 0, "quench_ps": 13.8, "structure_from_learned_potential": {"lattice_angstrom": [[11.424, 0.0, 0.0], [-5.712, 9.894, 0.0], [0.0, 0.0, 25.604]], "sites_fractional": [["W", 0.1648, 0.6756, 0.0638], ["Se", 0.8292, 0.3401, 0.9988], ["Se", 0.8243, 0.3378, 0.1277], ["W", 0.3303, 0.0086, 0.063], ["Se", 0.9963, 0.6756, 0.9995], ["Se", 0.9956, 0.6738, 0.1258], ["W", 0.1617, 0.1744, 0.0638], ["Se", 0.8283, 0.8415, 0.998], ["Se", 0.8305, 0.8421, 0.1272], ["W", 0.3293, 0.5075, 0.0648], ["Se", 0.9955, 0.175, 0.9985], ["Se", 0.9944, 0.1726, 0.1296], ["W", 0.4961, 0.8412, 0.0633], ["Se", 0.1625, 0.5059, 0.0003], ["Se", 0.1604, 0.5075, 0.13], ["W", 0.4953, 0.3406, 0.0633], ["Se", 0.1645, 0.0103, 0.9983], ["Se", 0.1631, 0.0075, 0.1283], ["W", 0.6624, 0.6745, 0.0634], ["Se", 0.3282, 0.3417, 0.999], ["Se", 0.3286, 0.3397, 0.1286], ["W", 0.829, 0.0082, 0.0633], ["Se", 0.4945, 0.6729, 0.9989], ["Se", 0.4969, 0.6752, 0.1289], ["W", 0.6608, 0.1728, 0.0626], ["Se", 0.3297, 0.8409, 0.9981], ["Se", 0.3307, 0.8432, 0.1281], ["W", 0.8267, 0.5054, 0.0631], ["Se", 0.4956, 0.1748, 0.9974], ["Se", 0.496, 0.1745, 0.1282], ["W", 0.9967, 0.8439, 0.0625], ["Se", 0.6615, 0.5073, 0.9981], ["Se", 0.6619, 0.5078, 0.1285], ["W", 0.9935, 0.339, 0.0647], ["Se", 0.6624, 0.0068, 0.9977], ["Se", 0.6619, 0.0077, 0.1284], ["Al", 0.8493, 0.9105, 0.74], ["N", 0.6576, 0.8476, 0.6256], ["Al", 0.3659, 0.185, 0.4042], ["N", 0.738, 0.3022, 0.3272], ["Al", 0.1414, 0.0516, 0.323], ["Al", 0.1874, 0.4988, 0.5263], ["Si", 0.5069, 0.0622, 0.5834], ["Al", 0.964, 0.8217, 0.4085], ["N", 0.0655, 0.077, 0.5006], ["Al", 0.1582, 0.1942, 0.5533], ["N", 0.0055, 0.9276, 0.8764], ["N", 0.7093, 0.7501, 0.2352], ["Si", 0.6684, 0.1324, 0.3003], ["Al", 0.214, 0.0364, 0.5075], ["N", 0.5371, 0.2587, 0.8416], ["Al", 0.3498, 0.8942, 0.7859], ["Al", 0.4129, 0.7446, 0.7273], ["Al", 0.6424, 0.8334, 0.8125], ["N", 0.2318, 0.4142, 0.766], ["Al", 0.8663, 0.8375, 0.2741], ["N", 0.25, 0.9636, 0.8208], ["Si", 0.5629, 0.5982, 0.7592], ["Al", 0.5817, 0.4249, 0.8153], ["N", 0.316, 0.4687, 0.3604], ["N", 0.4774, 0.6286, 0.7128], ["N", 0.14, 0.8685, 0.5445], ["Al", 0.8069, 0.6162, 0.7654], ["Al", 0.9754, 0.3595, 0.4369], ["N", 0.0005, 0.9882, 0.787], ["Al", 0.6877, 0.511, 0.5745], ["Al", 0.5616, 0.6628, 0.6495], ["Si", 0.4825, 0.6109, 0.3666], ["N", 0.3051, 0.2737, 0.445], ["Al", 0.163, 0.9246, 0.6154], ["Al", 0.7323, 0.0773, 0.4163], ["Al", 0.744, 0.0308, 0.6052], ["N", 0.9629, 0.7572, 0.2377], ["N", 0.8427, 0.7891, 0.3468], ["Al", 0.0136, 0.3267, 0.6162], ["Si", 0.933, 0.0148, 0.8476], ["N", 0.3718, 0.3508, 0.6555], ["Si", 0.1155, 0.7845, 0.2735], ["Al", 0.7101, 0.5684, 0.4526], ["N", 0.0837, 0.2946, 0.4122], ["Si", 0.7042, 0.2972, 0.8355], ["N", 0.4449, 0.6089, 0.5905], ["Al", 0.3034, 0.4479, 0.6116], ["Al", 0.9767, 0.5189, 0.5534], ["N", 0.6352, 0.0991, 0.6268], ["Al", 0.7503, 0.282, 0.633], ["N", 0.0217, 0.5403, 0.8944], ["N", 0.7214, 0.7428, 0.7728], ["N", 0.3259, 0.1926, 0.3344], ["Al", 0.258, 0.7951, 0.5349], ["Al", 0.6991, 0.7867, 0.4425], ["N", 0.0002, 0.4567, 0.7958], ["Al", 0.109, 0.1895, 0.7845], ["N", 0.8802, 0.6049, 0.5709], ["N", 0.1693, 0.6271, 0.5724], ["N", 0.6583, 0.0221, 0.3478], ["N", 0.5887, 0.4921, 0.5143], ["Al", 0.7646, 0.2201, 0.5214], ["Al", 0.3548, 0.931, 0.6761], ["N", 0.8121, 0.9729, 0.4291], ["N", 0.4474, 0.897, 0.5556], ["N", 0.9736, 0.0342, 0.2927], ["N", 0.798, 0.5248, 0.3954], ["N", 0.5066, 0.8575, 0.7859], ["N", 0.037, 0.484, 0.4906], ["Al", 0.3582, 0.1485, 0.8282], ["Al", 0.8049, 0.1404, 0.8305], ["Al", 0.223, 0.3621, 0.701], ["Al", 0.005, 0.3676, 0.8603], ["N", 0.5535, 0.9825, 0.4424], ["N", 0.9124, 0.5764, 0.7123], ["N", 0.3745, 0.9323, 0.3589], ["N", 0.6751, 0.3969, 0.6341], ["N", 0.0682, 0.74, 0.4109], ["N", 0.2745, 0.246, 0.8204], ["N", 0.7714, 0.4839, 0.8214], ["Al", 0.2593, 0.8747, 0.4154], ["Al", 0.1168, 0.6232, 0.4444], ["N", 0.8473, 0.7507, 0.467], ["Si", 0.8967, 0.167, 0.6987], ["N", 0.9198, 0.1313, 0.6322], ["Si", 0.0804, 0.7139, 0.7302], ["N", 0.6165, 0.4843, 0.7412], ["N", 0.5734, 0.7686, 0.4935], ["Al", 0.9567, 0.174, 0.2683], ["N", 0.2204, 0.4765, 0.8571], ["N", 0.1936, 0.947, 0.287], ["N", 0.2023, 0.709, 0.2474], ["N", 0.4893, 0.5245, 0.8194], ["Si", 0.7961, 0.8207, 0.6213], ["N", 0.3316, 0.5365, 0.4814], ["Al", 0.496, 0.5969, 0.5213], ["N", 0.1782, 0.4629, 0.6568], ["Al", 0.4796, 0.7924, 0.6019], ["N", 0.7096, 0.641, 0.6339], ["Al", 0.8347, 0.5777, 0.6483], ["N", 0.0634, 0.0083, 0.3901], ["N", 0.229, 0.7055, 0.7572], ["N", 0.5421, 0.5609, 0.3163], ["N", 0.9961, 0.6496, 0.3108], ["N", 0.0658, 0.1853, 0.7102], ["Si", 0.968, 0.597, 0.3723], ["Al", 0.1006, 0.5261, 0.2399], ["Al", 0.1308, 0.4154, 0.3518], ["N", 0.4725, 0.7487, 0.3841], ["N", 0.8712, 0.8704, 0.5636], ["Al", 0.7133, 0.3327, 0.3984], ["N", 0.7255, 0.2188, 0.7796], ["Al", 0.6152, 0.0468, 0.7466], ["Si", 0.8856, 0.5851, 0.2588], ["N", 0.2798, 0.7591, 0.4648], ["Al", 0.3709, 0.0449, 0.3076], ["Al", 0.8911, 0.9692, 0.3637], ["N", 0.1565, 0.3488, 0.5662], ["N", 0.7646, 0.0543, 0.5318], ["Al", 0.6053, 0.5676, 0.2503], ["N", 0.3315, 0.2101, 0.5448], ["N", 0.8098, 0.2723, 0.8755], ["N", 0.1532, 0.8131, 0.6745], ["Si", 0.3153, 0.4133, 0.8211], ["N", 0.7655, 0.9654, 0.8519], ["Al", 0.9564, 0.5718, 0.8317], ["Si", 0.077, 0.9032, 0.8193], ["N", 0.0449, 0.5014, 0.3855], ["Al", 0.2746, 0.4072, 0.4297], ["N", 0.0043, 0.737, 0.7912], ["N", 0.7992, 0.1652, 0.2585], ["Al", 0.1807, 0.5345, 0.7883], ["N", 0.5311, 0.1356, 0.2731], ["N", 0.9245, 0.4773, 0.2294], ["Al", 0.606, 0.3235, 0.2785], ["N", 0.8842, 0.3069, 0.6848], ["N", 0.7931, 0.2516, 0.4437], ["N", 0.4722, 0.3725, 0.2491], ["Al", 0.213, 0.6385, 0.6423], ["Al", 0.5518, 0.4093, 0.6778], ["Al", 0.4522, 0.3146, 0.4918], ["N", 0.312, 0.0324, 0.4514], ["N", 0.0629, 0.3697, 0.2828], ["Al", 0.8779, 0.9843, 0.5092], ["Al", 0.8755, 0.3427, 0.2777], ["Al", 0.8702, 0.3847, 0.7451], ["Al", 0.4124, 0.7142, 0.4536], ["Al", 0.111, 0.1528, 0.4351], ["N", 0.6034, 0.6126, 0.4112], ["N", 0.4432, 0.0164, 0.7338], ["Si", 0.0186, 0.0651, 0.6571], ["N", 0.7792, 0.0338, 0.7345], ["Al", 0.3917, 0.3767, 0.3149], ["N", 0.5442, 0.2712, 0.43], ["Al", 0.9407, 0.7732, 0.5337], ["N", 0.1452, 0.0839, 0.6182], ["N", 0.3801, 0.7823, 0.6598], ["N", 0.7252, 0.5175, 0.2779], ["N", 0.992, 0.1925, 0.837], ["N", 0.8771, 0.3408, 0.5769], ["Al", 0.5906, 0.9339, 0.5072], ["Al", 0.7104, 0.6039, 0.3487], ["Si", 0.5054, 0.9127, 0.3768], ["Al", 0.3352, 0.1899, 0.6163], ["Al", 0.502, 0.1072, 0.4644], ["N", 0.578, 0.1675, 0.5299], ["N", 0.9083, 0.899, 0.6735], ["N", 0.3657, 0.0431, 0.62], ["H", 0.6644, 0.8032, 0.2239], ["H", 0.9694, 0.7825, 0.1994], ["H", 0.4162, 0.3029, 0.2214], ["H", 0.2971, 0.7685, 0.2338], ["H", 0.2634, 0.5325, 0.8897], ["H", 0.1125, 0.612, 0.9085], ["H", 0.9547, 0.5143, 0.9242], ["H", 0.0221, 0.9153, 0.9142]]}, "structure_after_r2scan": {"lattice_angstrom": [[11.424, 0.0, 0.0], [-5.712, 9.894, 0.0], [0.0, 0.0, 25.604]], "sites_fractional": [["W", 0.1614, 0.6833, 0.063], ["Se", 0.8252, 0.3479, 0.9976], ["Se", 0.8198, 0.3448, 0.128], ["W", 0.3262, 0.0164, 0.0625], ["Se", 0.993, 0.6845, 0.9985], ["Se", 0.9929, 0.6813, 0.1255], ["W", 0.1591, 0.183, 0.0633], ["Se", 0.8245, 0.8496, 0.9972], ["Se", 0.827, 0.8511, 0.1276], ["W", 0.3269, 0.5155, 0.0645], ["Se", 0.9922, 0.1837, 0.998], ["Se", 0.9911, 0.181, 0.129], ["W", 0.4933, 0.8493, 0.0626], ["Se", 0.1602, 0.5138, 1.0], ["Se", 0.1579, 0.5157, 0.13], ["W", 0.4923, 0.349, 0.063], ["Se", 0.1609, 0.0187, 0.9977], ["Se", 0.1598, 0.0161, 0.1285], ["W", 0.6601, 0.6833, 0.0632], ["Se", 0.3258, 0.35, 0.9981], ["Se", 0.3256, 0.3476, 0.1287], ["W", 0.8248, 0.0159, 0.0626], ["Se", 0.492, 0.6808, 0.9981], ["Se", 0.4945, 0.684, 0.1289], ["W", 0.6578, 0.181, 0.0619], ["Se", 0.3264, 0.8492, 0.9971], ["Se", 0.3279, 0.8513, 0.1276], ["W", 0.8243, 0.5132, 0.0627], ["Se", 0.4918, 0.1831, 0.9968], ["Se", 0.4926, 0.1819, 0.1279], ["W", 0.9929, 0.8519, 0.0623], ["Se", 0.6587, 0.5158, 0.9976], ["Se", 0.6597, 0.5162, 0.1284], ["W", 0.9895, 0.348, 0.0642], ["Se", 0.6588, 0.015, 0.9964], ["Se", 0.6583, 0.0159, 0.1282], ["Al", 0.849, 0.908, 0.74], ["N", 0.6583, 0.8461, 0.6246], ["Al", 0.3674, 0.1838, 0.404], ["N", 0.7382, 0.2997, 0.3263], ["Al", 0.1427, 0.0505, 0.3226], ["Al", 0.1877, 0.4957, 0.5261], ["Si", 0.5075, 0.0604, 0.5833], ["Al", 0.9658, 0.8198, 0.4082], ["N", 0.0669, 0.0751, 0.5004], ["Al", 0.159, 0.1922, 0.5534], ["N", 0.0048, 0.9246, 0.8765], ["N", 0.7084, 0.7479, 0.2356], ["Si", 0.6686, 0.13, 0.2997], ["Al", 0.2157, 0.0347, 0.5078], ["N", 0.5375, 0.2571, 0.8421], ["Al", 0.3499, 0.8919, 0.7865], ["Al", 0.4132, 0.7428, 0.7274], ["Al", 0.6445, 0.8336, 0.8129], ["N", 0.231, 0.4103, 0.7661], ["Al", 0.8659, 0.8356, 0.2746], ["N", 0.25, 0.9614, 0.8211], ["Si", 0.5644, 0.5978, 0.7594], ["Al", 0.5814, 0.4225, 0.815], ["N", 0.3167, 0.4673, 0.3602], ["N", 0.4793, 0.6279, 0.7127], ["N", 0.1407, 0.8668, 0.5447], ["Al", 0.808, 0.6139, 0.7651], ["Al", 0.976, 0.3574, 0.4366], ["N", 0.001, 0.987, 0.7873], ["Al", 0.6884, 0.5088, 0.5744], ["Al", 0.5623, 0.6621, 0.6491], ["Si", 0.4831, 0.6095, 0.3669], ["N", 0.3064, 0.2723, 0.4446], ["Al", 0.1638, 0.9235, 0.6159], ["Al", 0.733, 0.0748, 0.4162], ["Al", 0.7451, 0.0296, 0.605], ["N", 0.9621, 0.7561, 0.2379], ["N", 0.8452, 0.7871, 0.3469], ["Al", 0.0147, 0.3239, 0.6162], ["Si", 0.9335, 0.0133, 0.8477], ["N", 0.3729, 0.349, 0.6557], ["Si", 0.1163, 0.784, 0.2726], ["Al", 0.7115, 0.5665, 0.4523], ["N", 0.084, 0.2919, 0.4117], ["Si", 0.7055, 0.2974, 0.8373], ["N", 0.4445, 0.6074, 0.5905], ["Al", 0.3044, 0.4446, 0.6114], ["Al", 0.9774, 0.5171, 0.5536], ["N", 0.6369, 0.0983, 0.626], ["Al", 0.7508, 0.2808, 0.6334], ["N", 0.0254, 0.5442, 0.8944], ["N", 0.7222, 0.742, 0.7734], ["N", 0.3286, 0.1915, 0.3341], ["Al", 0.2581, 0.7926, 0.535], ["Al", 0.7016, 0.7847, 0.4428], ["N", 0.001, 0.4552, 0.7964], ["Al", 0.1091, 0.189, 0.7851], ["N", 0.8807, 0.6029, 0.5709], ["N", 0.17, 0.6243, 0.5723], ["N", 0.6585, 0.0209, 0.3477], ["N", 0.5899, 0.491, 0.514], ["Al", 0.7649, 0.2181, 0.5216], ["Al", 0.3555, 0.9307, 0.6768], ["N", 0.8137, 0.9706, 0.4291], ["N", 0.4487, 0.8954, 0.5554], ["N", 0.9739, 0.0323, 0.2934], ["N", 0.7994, 0.5229, 0.3951], ["N", 0.5065, 0.8539, 0.7866], ["N", 0.0374, 0.4814, 0.4906], ["Al", 0.3585, 0.1467, 0.8289], ["Al", 0.8051, 0.1399, 0.8354], ["Al", 0.2237, 0.3584, 0.701], ["Al", 0.0088, 0.3687, 0.8609], ["N", 0.5545, 0.9811, 0.4424], ["N", 0.9147, 0.5768, 0.7117], ["N", 0.3746, 0.9312, 0.3591], ["N", 0.676, 0.3958, 0.6344], ["N", 0.0701, 0.7381, 0.4107], ["N", 0.2745, 0.2437, 0.8209], ["N", 0.7713, 0.481, 0.8215], ["Al", 0.2603, 0.8733, 0.4158], ["Al", 0.1176, 0.6206, 0.4443], ["N", 0.8487, 0.748, 0.4667], ["Si", 0.8953, 0.1627, 0.6989], ["N", 0.9209, 0.1296, 0.6322], ["Si", 0.0814, 0.7137, 0.73], ["N", 0.6189, 0.4846, 0.7415], ["N", 0.574, 0.7665, 0.4929], ["Al", 0.9569, 0.172, 0.2691], ["N", 0.2207, 0.4744, 0.8571], ["N", 0.195, 0.9466, 0.2862], ["N", 0.2024, 0.7088, 0.2456], ["N", 0.4897, 0.5225, 0.8193], ["Si", 0.7965, 0.8188, 0.6208], ["N", 0.3323, 0.5344, 0.4813], ["Al", 0.4966, 0.5953, 0.5215], ["N", 0.178, 0.4585, 0.6567], ["Al", 0.4802, 0.7917, 0.6023], ["N", 0.7095, 0.6392, 0.6335], ["Al", 0.8352, 0.5762, 0.6482], ["N", 0.0661, 0.0066, 0.39], ["N", 0.2289, 0.7037, 0.7572], ["N", 0.5427, 0.5597, 0.3166], ["N", 0.9984, 0.6481, 0.3103], ["N", 0.0652, 0.182, 0.7105], ["Si", 0.9697, 0.5957, 0.3719], ["Al", 0.1009, 0.5254, 0.2399], ["Al", 0.1317, 0.4138, 0.3516], ["N", 0.4723, 0.7471, 0.3839], ["N", 0.8714, 0.8682, 0.5631], ["Al", 0.7145, 0.3304, 0.3977], ["N", 0.7272, 0.2134, 0.7829], ["Al", 0.6167, 0.0427, 0.7489], ["Si", 0.8859, 0.5831, 0.2587], ["N", 0.2804, 0.7567, 0.4648], ["Al", 0.3717, 0.0435, 0.3071], ["Al", 0.8941, 0.9676, 0.3641], ["N", 0.1565, 0.3462, 0.566], ["N", 0.7657, 0.0527, 0.5316], ["Al", 0.6061, 0.5652, 0.2508], ["N", 0.3318, 0.209, 0.5448], ["N", 0.8137, 0.2761, 0.8779], ["N", 0.1549, 0.8181, 0.676], ["Si", 0.3162, 0.4115, 0.8212], ["N", 0.7657, 0.9635, 0.8536], ["Al", 0.9567, 0.5702, 0.8317], ["Si", 0.0769, 0.9008, 0.8194], ["N", 0.0462, 0.4998, 0.3855], ["Al", 0.2748, 0.405, 0.4294], ["N", 0.0039, 0.7351, 0.7909], ["N", 0.7997, 0.1627, 0.2579], ["Al", 0.1808, 0.5324, 0.7878], ["N", 0.5315, 0.1331, 0.2721], ["N", 0.9241, 0.4753, 0.2284], ["Al", 0.6062, 0.3212, 0.2786], ["N", 0.8815, 0.3021, 0.6859], ["N", 0.7937, 0.2494, 0.4435], ["N", 0.4721, 0.3721, 0.2491], ["Al", 0.2159, 0.6333, 0.6418], ["Al", 0.5537, 0.4106, 0.6778], ["Al", 0.4523, 0.3131, 0.4918], ["N", 0.3139, 0.0314, 0.4517], ["N", 0.0637, 0.368, 0.2825], ["Al", 0.8798, 0.9844, 0.5092], ["Al", 0.8763, 0.3407, 0.2769], ["Al", 0.8695, 0.3782, 0.7467], ["Al", 0.4126, 0.7117, 0.4534], ["Al", 0.1131, 0.1511, 0.435], ["N", 0.6058, 0.6125, 0.4109], ["N", 0.4456, 0.0144, 0.7346], ["Si", 0.0189, 0.0625, 0.6571], ["N", 0.7773, 0.028, 0.7334], ["Al", 0.3916, 0.3757, 0.3148], ["N", 0.5457, 0.2696, 0.4296], ["Al", 0.9412, 0.7711, 0.5334], ["N", 0.1461, 0.0826, 0.6183], ["N", 0.3797, 0.7808, 0.6599], ["N", 0.726, 0.5155, 0.2786], ["N", 0.9917, 0.1903, 0.8379], ["N", 0.8783, 0.3389, 0.5773], ["Al", 0.5916, 0.9316, 0.507], ["Al", 0.7114, 0.6025, 0.3485], ["Si", 0.5056, 0.9114, 0.3768], ["Al", 0.3366, 0.1889, 0.6162], ["Al", 0.5032, 0.106, 0.4641], ["N", 0.5781, 0.1655, 0.5297], ["N", 0.9078, 0.8964, 0.6733], ["N", 0.3666, 0.0412, 0.6198], ["H", 0.6549, 0.7968, 0.2323], ["H", 0.9666, 0.7826, 0.1999], ["H", 0.4156, 0.3031, 0.2214], ["H", 0.2954, 0.7685, 0.2303], ["H", 0.2645, 0.5316, 0.8894], ["H", 0.1158, 0.6193, 0.9077], ["H", 0.9589, 0.5196, 0.9243], ["H", 0.0158, 0.9063, 0.9141]]}, "definitions": "The barrier for holes is the channel's valence edge less the insulator's, and that for electrons is the insulator's conduction edge less the channel's. By our own rule, the glass's valence edge passes over one filled level for every 20 anions, which in oxides usually puts it 0.2 to 0.7 eV under the highest, and with nitrogen can put it further. Its conduction edge passes over up to as many empty levels that are spread over fewer than ten atoms.", "run_times": ["r²SCAN and HSE06 on the channel in our DFT code, 2 runs (3 to 12 atoms): 24 to 45 s each on 16 vCPUs (AMD EPYC, Intel Xeon).", "melt, quench and vibrations of the glass with PET-MAD, 6 runs (124 atoms): 2,650 to 3,877 s each on 4 vCPUs (AMD EPYC).", "r²SCAN relaxation of the glass in our DFT code, 6 runs (124 atoms): 91 to 128 s each on 16 vCPUs (AMD EPYC, Intel Xeon).", "levels of the glass in our DFT code, once with HSE06 and twice with dielectric-dependent PBE0, 6 runs (124 atoms): 91 to 325 s each on 16 vCPUs (AMD EPYC).", "melt and quench of the film with PET-MAD, 16 runs (176 atoms): 1,138 to 3,242 s each on 4 vCPUs (AMD EPYC, Intel Xeon).", "relaxation of the sheet on the film with PET-MAD and D3, 16 runs (212 atoms): 374 to 795 s each on 4 vCPUs (AMD EPYC, Intel Xeon).", "r²SCAN+rVV10 relaxation of the stack in our DFT code, 16 runs (212 atoms): 62 to 147 s each on 16 vCPUs (AMD EPYC, Intel Xeon)."]}